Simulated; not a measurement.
{"material": "Pt₃Sn on ZnO(000-1)", "family": "contacts to zinc oxide and gallium oxide", "design": {"semiconductor": "ZnO", "face": "(000-1)", "contact": "Pt3Sn"}, "name": "Pt₃Sn on ZnO(000-1)", "semiconductor": "ZnO", "semiconductor_face": "(000-1)", "contact": "Pt3Sn", "contact_structure": "relaxed from COD 1523555", "contact_space_group": "Pm-3m", "spin": "none, so any magnetic order is left out", "terminating_element": null, "segregated_element": null, "method": "Periodic cells of alternating semiconductor and contact, each with two interfaces and its own orientation of the contact, which takes the strain. The learned potential PET-MAD chose each cell's endings and arrangement. Our DFT code then relaxed all but the semiconductor's middle in r²SCAN (PAW, 480 eV). A barrier joins r²SCAN's Fermi level to the bulk's HSE06 band edges through the electrostatic potential in that middle, with spin–orbit coupling in the valence edge. It is the named face's, and the interface energy is the mean of that face's and the opposite one's. The interface energy is against the bulk semiconductor and the strained contact, whose strain energy is the learned potential's, at the chemical potentials given, which are in the middle of any range that is left free, and against the pure element for any added atoms. That with no reservoir has each cell at the potentials that favour it least, of those that the two crystals allow. A relaxation has settled once its forces are under 0.12 eV/Å and the next step promises under 0.03 eV, or once they are under 0.35 eV/Å and two steps have gained under 0.03 eV.", "check_against_measurements": {"summary": "This method failed its comparison with measurements on such contacts. Against published electron barriers of 28 contacts on ZnO and β-Ga₂O₃, it was 0.57 eV off (root mean square), and 0.28 eV too low on average. The difference between two contacts was 0.75 eV off, which is worse than the 0.25 eV of predicting none, as it makes barriers vary with the metal far more than measured ones do. Compounds and interface energies are unchecked. That comparison came before the search was made to favour stoichiometric faces, and a rerun of most of its cases was still worse than predicting none. The calculated gaps of ZnO and β-Ga₂O₃ are only 2.50 and 4.19 eV, against a measured 3.35 (as quoted in Allen's thesis, University of Canterbury, 2008) and 4.88 (as quoted by Mock et al., Physical Review B 96, 245205, 2017), so hole barriers are probably too low. So these values are this method's, and aren't known to be a real contact's.", "properties": {}}, "notes": ["on this polar face the barrier is rough, as the potential's slope in the semiconductor's middle is followed in a straight line to the face", "every interface is clean and at 0 K; the search lets the outer 3 to 4 Å of each crystal mix, which for a reactive metal can take up most or all of the contact, as that may be only 11 Å thick", "the search is short and can miss the lowest arrangement, and the barriers have no image lowering or band bending", "the k-mesh is shifted to leave out the zone's centre, so states at a band's very edge aren't sampled; a negative barrier means that the Fermi level lies in the band, and its size is rough", "VASP supplied the band edges' small steps from the k-mesh to the true extrema, and the spin–orbit shift", "in choosing the cells, any more or less O than a stoichiometric face has was priced at whichever end of the semiconductor's range of chemical potentials favours it least", "the search could add or remove outer atoms, so the element that meets the contact needn't be the one that usually ends this face"], "caution": "Some of these results are doubtful; see the notes after them.", "electron_barrier_eV": -0.25, "hole_barrier_eV": 2.75, "hse06_band_gap_eV": 2.5, "interface_energy_J_per_m2": 1.08, "interface_energy_with_no_reservoir_J_per_m2": 1.4, "values_are": "means over the cells", "cells_without_a_result": 0, "barrier_standard_error_eV": 0.19, "barrier_standard_error_is": "from the 0.27 eV by which such a contact's cells usually scatter", "chemical_potentials_against_the_elements_eV": {"Zn": -1.64, "O": -1.64, "Pt": -0.28, "Sn": -0.85}, "cells": [{"contact_face": "(111)", "contact_strains_percent": [-1.5, -1.5], "area_angstrom2": 27.3, "formula": "O27Pt18Sn7Zn27", "electron_barrier_eV": -0.29, "hole_barrier_eV": 2.79, "interface_energy_J_per_m2": 1.09, "rough_electron_barrier_at_the_opposite_face_eV": 0.4, "k_mesh": [6, 6, 1], "largest_force_eV_per_angstrom": 0.105, "relaxation_settled": true, "thickest_mixed_layer_angstrom": 0.0, "contact_atoms": 25, "contact_atoms_over_3.6_angstrom_from_the_semiconductors": 20, "structure_from_the_learned_potential": {"lattice_angstrom": [[4.858, 2.805, 0.0], [-4.858, 2.805, 0.0], [-0.013, 1.841, 39.484]], "species": ["Pt", "Pt", "Pt", "Sn", "Sn", "Pt", "Pt", "Pt", "Zn", "Zn", "Zn", "O", "O", "O", "Zn", "Zn", "Zn", "O", "O", "O", "Zn", "Zn", "Zn", "O", "O", "O", "Zn", "Zn", "Zn", "O", "O", "O", "Zn", "Zn", "Zn", "O", "O", "O", "Zn", "Zn", "Zn", "O", "O", "O", "Zn", "Zn", "Zn", "O", "O", "O", "Zn", "Zn", "Zn", "O", "O", "O", "Zn", "Zn", "Zn", "O", "O", "O", "Sn", "Pt", "Pt", "Pt", "Sn", "Pt", "Pt", "Pt", "Sn", "Pt", "Pt", "Sn", "Pt", "Pt", "Pt", "Sn", "Pt"], "cartesian_positions_angstrom": [[-0.774, 4.204, -15.675], [-3.237, 2.846, -15.676], [-0.827, 1.391, -15.675], [1.627, 2.815, -15.523], [-1.61, 2.812, -13.385], [0.891, 4.268, -13.199], [3.261, 2.722, -13.196], [0.738, 1.443, -13.2], [1.622, 2.814, -10.98], [-4.856, 2.814, -10.944], [-1.618, 2.816, -10.354], [0.039, 3.772, -10.118], [1.585, 0.967, -10.117], [3.241, 3.709, -10.118], [1.578, 0.966, -8.126], [0.044, 3.77, -8.127], [3.239, 3.698, -8.128], [-1.618, 2.812, -7.578], [1.621, 2.812, -7.482], [0.001, 0.007, -7.482], [-1.619, 2.808, -5.573], [-0.0, 0.003, -5.504], [1.619, 2.808, -5.503], [1.63, 0.933, -4.911], [-1.619, 0.951, -4.911], [-0.01, 3.738, -4.911], [1.619, 0.935, -2.929], [-1.619, 0.935, -2.929], [0.0, 3.74, -2.929], [-1.619, 2.805, -2.296], [0.0, 0.0, -2.296], [1.619, 2.805, -2.296], [-1.619, 2.805, -0.316], [0.0, 0.0, -0.316], [1.619, 2.805, -0.316], [1.619, 0.935, 0.316], [-1.619, 0.935, 0.316], [0.0, 3.74, 0.316], [1.619, 0.935, 2.296], [-1.619, 0.935, 2.296], [0.0, 3.74, 2.296], [-1.619, 2.805, 2.929], [0.0, 0.0, 2.929], [1.619, 2.805, 2.929], [-1.617, 2.803, 4.894], [-0.005, -0.002, 4.894], [1.618, 2.796, 4.894], [1.618, 0.926, 5.547], [-1.625, 0.935, 5.547], [0.004, 3.739, 5.547], [-1.645, 0.942, 7.503], [-3.241, 3.703, 7.502], [0.024, 3.745, 7.502], [4.826, 2.814, 8.16], [1.619, 2.763, 8.161], [-1.591, 2.816, 8.161], [1.626, 2.608, 10.109], [4.693, 2.881, 10.108], [-1.462, 2.892, 10.11], [-1.782, 1.029, 10.784], [-3.25, 3.535, 10.784], [0.172, 3.818, 10.787], [1.618, 4.665, 12.261], [-0.046, 4.754, 14.364], [2.364, 3.184, 14.364], [-2.34, 3.249, 14.367], [-0.007, 1.86, 14.462], [4.001, 3.286, 16.791], [1.615, 1.81, 16.792], [-0.771, 3.285, 16.792], [1.614, 4.665, 16.705], [-1.632, 1.875, 19.128], [0.822, 3.254, 19.13], [-1.625, 4.662, 19.172], [-4.067, 3.244, 19.13], [0.002, 4.65, 21.487], [-2.448, 3.253, 21.487], [-0.006, 1.855, 21.438], [2.427, 3.268, 21.488]]}, "structure_relaxed_in_r2scan": {"lattice_angstrom": [[4.858, 2.805, 0.0], [-4.858, 2.805, 0.0], [-0.079, 1.851, 39.524]], "species": ["Pt", "Pt", "Pt", "Sn", "Sn", "Pt", "Pt", "Pt", "Zn", "Zn", "Zn", "O", "O", "O", "Zn", "Zn", "Zn", "O", "O", "O", "Zn", "Zn", "Zn", "O", "O", "O", "Zn", "Zn", "Zn", "O", "O", "O", "Zn", "Zn", "Zn", "O", "O", "O", "Zn", "Zn", "Zn", "O", "O", "O", "Zn", "Zn", "Zn", "O", "O", "O", "Zn", "Zn", "Zn", "O", "O", "O", "Zn", "Zn", "Zn", "O", "O", "O", "Sn", "Pt", "Pt", "Pt", "Sn", "Pt", "Pt", "Pt", "Sn", "Pt", "Pt", "Sn", "Pt", "Pt", "Pt", "Sn", "Pt"], "cartesian_positions_angstrom": [[-0.748, 4.204, -15.678], [-3.245, 2.87, -15.699], [-0.843, 1.371, -15.673], [1.628, 2.815, -15.542], [-1.622, 2.814, -13.379], [0.908, 4.271, -13.197], [3.231, 2.699, -13.192], [0.713, 1.474, -13.194], [1.617, 2.814, -11.017], [-4.858, 2.813, -10.961], [-1.619, 2.814, -10.354], [0.036, 3.771, -10.115], [1.582, 0.964, -10.115], [3.24, 3.706, -10.116], [1.573, 0.969, -8.143], [0.048, 3.773, -8.143], [3.239, 3.692, -8.144], [-1.619, 2.811, -7.578], [1.62, 2.811, -7.473], [0.0, 0.006, -7.474], [-1.619, 2.808, -5.585], [0.0, 0.003, -5.507], [1.62, 2.808, -5.506], [1.632, 0.931, -4.903], [-1.619, 0.952, -4.903], [-0.012, 3.736, -4.903], [1.619, 0.935, -2.929], [-1.619, 0.935, -2.929], [0.0, 3.74, -2.929], [-1.619, 2.805, -2.296], [0.0, 0.0, -2.296], [1.619, 2.805, -2.296], [-1.619, 2.805, -0.316], [0.0, 0.0, -0.316], [1.619, 2.805, -0.316], [1.619, 0.935, 0.316], [-1.619, 0.935, 0.316], [0.0, 3.74, 0.316], [1.619, 0.935, 2.296], [-1.619, 0.935, 2.296], [0.0, 3.74, 2.296], [-1.619, 2.805, 2.929], [0.0, 0.0, 2.929], [1.619, 2.805, 2.929], [-1.615, 2.804, 4.902], [-0.005, -0.001, 4.901], [1.62, 2.796, 4.901], [1.619, 0.924, 5.543], [-1.625, 0.935, 5.544], [0.006, 3.739, 5.543], [-1.644, 0.946, 7.511], [-3.24, 3.703, 7.51], [0.029, 3.748, 7.51], [4.826, 2.815, 8.159], [1.622, 2.762, 8.159], [-1.588, 2.819, 8.159], [1.634, 2.604, 10.115], [4.692, 2.881, 10.116], [-1.456, 2.904, 10.115], [-1.782, 1.041, 10.775], [-3.25, 3.53, 10.778], [0.187, 3.819, 10.781], [1.63, 4.662, 12.246], [-0.043, 4.791, 14.294], [2.348, 3.152, 14.294], [-2.292, 3.236, 14.296], [0.004, 1.859, 14.463], [3.987, 3.287, 16.815], [1.626, 1.78, 16.819], [-0.745, 3.3, 16.807], [1.624, 4.658, 16.6], [-1.644, 1.896, 19.131], [0.838, 3.26, 19.141], [-1.626, 4.666, 19.192], [-4.078, 3.233, 19.146], [-0.012, 4.632, 21.536], [-2.477, 3.262, 21.516], [-0.026, 1.856, 21.437], [2.427, 3.278, 21.513]]}}, {"contact_face": "(100)", "contact_strains_percent": [-1.5, -5.2], "area_angstrom2": 45.4, "formula": "O45Pt28Sn12Zn45", "electron_barrier_eV": -0.2, "hole_barrier_eV": 2.7, "interface_energy_J_per_m2": 1.07, "rough_electron_barrier_at_the_opposite_face_eV": 0.42, "k_mesh": [6, 4, 1], "largest_force_eV_per_angstrom": 0.082, "relaxation_settled": true, "thickest_mixed_layer_angstrom": 0.0, "contact_atoms": 40, "contact_atoms_over_3.6_angstrom_from_the_semiconductors": 30, "structure_from_the_learned_potential": {"lattice_angstrom": [[4.858, 2.805, 0.0], [-6.478, 5.61, 0.0], [-2.847, 2.703, 38.646]], "species": ["Pt", "Pt", "Pt", "Pt", "Pt", "Pt", "Pt", "Pt", "Pt", "Sn", "Sn", "Sn", "Zn", "Zn", "Zn", "O", "O", "O", "Zn", "Zn", "O", "O", "Zn", "Zn", "Zn", "Zn", "Zn", "O", "O", "O", "O", "O", "Zn", "Zn", "Zn", "Zn", "Zn", "O", "O", "O", "O", "O", "Zn", "Zn", "Zn", "Zn", "Zn", "O", "O", "O", "O", "O", "Zn", "Zn", "Zn", "Zn", "Zn", "O", "O", "O", "O", "O", "Zn", "Zn", "Zn", "Zn", "Zn", "O", "O", "O", "O", "O", "Zn", "Zn", "Zn", "Zn", "Zn", "O", "O", "O", "O", "O", "Zn", "Zn", "Zn", "Zn", "Zn", "O", "O", "O", "O", "O", "Zn", "Zn", "Zn", "Zn", "Zn", "O", "O", "O", "O", "O", "Pt", "Sn", "Sn", "Sn", "Pt", "Pt", "Pt", "Pt", "Pt", "Pt", "Sn", "Sn", "Sn", "Pt", "Pt", "Pt", "Pt", "Pt", "Pt", "Pt", "Pt", "Pt", "Sn", "Sn", "Sn", "Pt", "Pt", "Pt"], "cartesian_positions_angstrom": [[-5.02, 6.155, -15.518], [-3.665, 3.808, -15.518], [-2.584, 7.562, -15.501], [-1.226, 5.216, -15.498], [2.553, 4.292, -15.416], [0.128, 2.886, -15.414], [-3.157, 5.665, -13.484], [-0.391, 0.989, -13.34], [0.661, 4.797, -13.34], [-0.719, 7.076, -13.375], [2.03, 2.415, -13.358], [-1.753, 3.375, -13.356], [-3.203, 5.64, -10.929], [-0.014, 0.078, -10.896], [0.053, 5.573, -10.892], [-1.564, 6.587, -10.225], [-4.838, 6.538, -10.134], [-3.243, 3.776, -10.133], [1.57, 2.82, -10.506], [-1.639, 2.768, -10.506], [-0.042, 3.759, -10.034], [3.227, 3.708, -10.034], [-1.608, 6.558, -8.241], [-4.847, 6.516, -8.142], [-3.264, 3.773, -8.141], [-0.016, 3.772, -8.03], [3.254, 3.718, -8.031], [-1.648, 2.809, -7.514], [1.604, 2.787, -7.513], [-3.206, 5.635, -7.535], [-1.597, 8.396, -7.511], [-0.01, 5.647, -7.511], [-3.228, 5.619, -5.548], [-1.631, 2.81, -5.516], [-0.006, 5.627, -5.524], [0.01, -0.009, -5.524], [1.616, 2.796, -5.515], [1.625, 0.93, -4.912], [-3.243, 3.753, -4.912], [-1.622, 6.547, -4.903], [3.241, 3.739, -4.92], [-0.002, 3.748, -4.92], [1.619, 0.935, -2.929], [-3.239, 3.74, -2.929], [-1.619, 6.545, -2.929], [3.239, 3.74, -2.929], [0.0, 3.74, -2.929], [-3.239, 5.61, -2.296], [-1.619, 2.805, -2.296], [0.0, 5.61, -2.296], [0.0, 0.0, -2.296], [1.619, 2.805, -2.296], [-3.239, 5.61, -0.316], [-1.619, 2.805, -0.316], [0.0, 5.61, -0.316], [0.0, 0.0, -0.316], [1.619, 2.805, -0.316], [1.619, 0.935, 0.316], [-3.239, 3.74, 0.316], [-1.619, 6.545, 0.316], [3.239, 3.74, 0.316], [0.0, 3.74, 0.316], [1.619, 0.935, 2.296], [-3.239, 3.74, 2.296], [-1.619, 6.545, 2.296], [3.239, 3.74, 2.296], [0.0, 3.74, 2.296], [-3.239, 5.61, 2.929], [-1.619, 2.805, 2.929], [0.0, 5.61, 2.929], [0.0, 0.0, 2.929], [1.619, 2.805, 2.929], [-3.252, 5.613, 4.896], [-1.621, 2.786, 4.896], [-0.0, 5.606, 4.898], [-0.002, 0.01, 4.894], [1.63, 2.793, 4.894], [1.609, 0.935, 5.58], [-3.232, 3.741, 5.522], [-1.626, 6.552, 5.519], [3.236, 3.727, 5.58], [0.006, 3.726, 5.519], [0.017, 3.708, 7.47], [-1.632, 6.565, 7.47], [-3.205, 3.753, 7.483], [1.588, 0.933, 7.548], [3.228, 3.702, 7.548], [0.004, 5.606, 8.029], [-3.24, 5.627, 8.137], [-1.6, 2.785, 8.136], [4.848, 2.784, 8.248], [1.602, 2.797, 8.246], [0.03, 5.614, 9.952], [-3.18, 5.633, 10.093], [-1.56, 2.829, 10.092], [-1.629, 8.298, 10.22], [1.523, 2.84, 10.218], [-3.231, 3.735, 10.563], [-1.552, 6.43, 10.856], [-0.056, 3.839, 10.852], [3.238, 3.728, 10.822], [-4.86, 6.534, 10.82], [-3.242, 3.731, 12.75], [-0.841, 5.125, 12.725], [2.951, 4.181, 12.886], [-4.616, 6.072, 12.888], [2.405, 2.325, 14.653], [-0.025, 0.926, 14.652], [-0.326, 6.977, 14.798], [1.025, 4.647, 14.805], [-1.365, 3.267, 14.827], [-2.715, 5.599, 14.823], [2.936, 4.196, 16.851], [-4.615, 6.054, 16.847], [-0.842, 5.123, 16.904], [0.524, 2.767, 16.881], [-2.196, 7.484, 16.878], [-3.282, 3.718, 16.959], [-1.38, 3.25, 18.988], [2.4, 2.316, 18.951], [-0.309, 6.995, 18.993], [-0.031, 0.913, 18.957], [-2.736, 5.593, 18.987], [1.048, 4.651, 18.991], [2.941, 4.187, 21.061], [-4.621, 6.057, 21.083], [-0.841, 5.118, 21.082], [0.52, 2.777, 21.042], [-2.189, 7.442, 21.069], [-3.286, 3.739, 21.084]]}, "structure_relaxed_in_r2scan": {"lattice_angstrom": [[4.858, 2.805, 0.0], [-6.478, 5.61, 0.0], [-2.851, 2.704, 38.678]], "species": ["Pt", "Pt", "Pt", "Pt", "Pt", "Pt", "Pt", "Pt", "Pt", "Sn", "Sn", "Sn", "Zn", "Zn", "Zn", "O", "O", "O", "Zn", "Zn", "O", "O", "Zn", "Zn", "Zn", "Zn", "Zn", "O", "O", "O", "O", "O", "Zn", "Zn", "Zn", "Zn", "Zn", "O", "O", "O", "O", "O", "Zn", "Zn", "Zn", "Zn", "Zn", "O", "O", "O", "O", "O", "Zn", "Zn", "Zn", "Zn", "Zn", "O", "O", "O", "O", "O", "Zn", "Zn", "Zn", "Zn", "Zn", "O", "O", "O", "O", "O", "Zn", "Zn", "Zn", "Zn", "Zn", "O", "O", "O", "O", "O", "Zn", "Zn", "Zn", "Zn", "Zn", "O", "O", "O", "O", "O", "Zn", "Zn", "Zn", "Zn", "Zn", "O", "O", "O", "O", "O", "Pt", "Sn", "Sn", "Sn", "Pt", "Pt", "Pt", "Pt", "Pt", "Pt", "Sn", "Sn", "Sn", "Pt", "Pt", "Pt", "Pt", "Pt", "Pt", "Pt", "Pt", "Pt", "Sn", "Sn", "Sn", "Pt", "Pt", "Pt"], "cartesian_positions_angstrom": [[-5.019, 6.155, -15.536], [-3.657, 3.806, -15.54], [-2.573, 7.564, -15.526], [-1.211, 5.221, -15.523], [2.547, 4.282, -15.441], [0.12, 2.882, -15.442], [-3.116, 5.687, -13.503], [-0.412, 0.996, -13.35], [0.652, 4.766, -13.354], [-0.667, 7.101, -13.329], [2.026, 2.397, -13.328], [-1.773, 3.372, -13.329], [-3.207, 5.632, -10.945], [-0.024, 0.078, -10.915], [0.052, 5.557, -10.915], [-1.565, 6.58, -10.222], [-4.845, 6.542, -10.134], [-3.237, 3.757, -10.136], [1.566, 2.831, -10.562], [-1.626, 2.75, -10.564], [-0.046, 3.753, -10.023], [3.224, 3.699, -10.021], [-1.606, 6.555, -8.256], [-4.848, 6.518, -8.163], [-3.259, 3.766, -8.164], [-0.017, 3.767, -8.046], [3.252, 3.715, -8.044], [-1.648, 2.805, -7.495], [1.602, 2.783, -7.495], [-3.207, 5.63, -7.529], [-1.596, 8.392, -7.499], [-0.01, 5.645, -7.5], [-3.228, 5.617, -5.558], [-1.632, 2.81, -5.518], [-0.005, 5.628, -5.532], [0.011, -0.011, -5.531], [1.616, 2.794, -5.518], [1.627, 0.927, -4.9], [-3.243, 3.752, -4.9], [-1.623, 6.544, -4.892], [3.242, 3.737, -4.907], [-0.002, 3.747, -4.907], [1.619, 0.935, -2.929], [-3.239, 3.74, -2.929], [-1.619, 6.545, -2.929], [3.239, 3.74, -2.929], [0.0, 3.74, -2.929], [-3.239, 5.61, -2.296], [-1.619, 2.805, -2.296], [0.0, 5.61, -2.296], [0.0, 0.0, -2.296], [1.619, 2.805, -2.296], [-3.239, 5.61, -0.316], [-1.619, 2.805, -0.316], [0.0, 5.61, -0.316], [0.0, 0.0, -0.316], [1.619, 2.805, -0.316], [1.619, 0.935, 0.316], [-3.239, 3.74, 0.316], [-1.619, 6.545, 0.316], [3.239, 3.74, 0.316], [0.0, 3.74, 0.316], [1.619, 0.935, 2.296], [-3.239, 3.74, 2.296], [-1.619, 6.545, 2.296], [3.239, 3.74, 2.296], [0.0, 3.74, 2.296], [-3.239, 5.61, 2.929], [-1.619, 2.805, 2.929], [0.0, 5.61, 2.929], [0.0, 0.0, 2.929], [1.619, 2.805, 2.929], [-3.252, 5.614, 4.903], [-1.619, 2.785, 4.903], [0.0, 5.606, 4.905], [-0.002, 0.011, 4.9], [1.631, 2.792, 4.9], [1.609, 0.934, 5.578], [-3.231, 3.74, 5.518], [-1.625, 6.552, 5.515], [3.236, 3.726, 5.578], [0.007, 3.725, 5.515], [0.021, 3.707, 7.474], [-1.632, 6.571, 7.474], [-3.206, 3.754, 7.485], [1.586, 0.937, 7.557], [3.229, 3.701, 7.557], [0.002, 5.605, 8.02], [-3.239, 5.627, 8.128], [-1.6, 2.788, 8.127], [4.849, 2.784, 8.252], [1.602, 2.798, 8.251], [0.028, 5.617, 9.945], [-3.18, 5.63, 10.086], [-1.564, 2.834, 10.085], [-1.63, 8.305, 10.234], [1.527, 2.838, 10.233], [-3.234, 3.734, 10.566], [-1.554, 6.429, 10.846], [-0.06, 3.842, 10.845], [3.234, 3.745, 10.83], [-4.849, 6.525, 10.83], [-3.251, 3.727, 12.776], [-0.846, 5.116, 12.734], [2.96, 4.175, 12.906], [-4.62, 6.075, 12.906], [2.403, 2.32, 14.653], [-0.024, 0.914, 14.664], [-0.331, 6.966, 14.791], [1.029, 4.645, 14.811], [-1.356, 3.266, 14.821], [-2.719, 5.592, 14.837], [2.937, 4.193, 16.882], [-4.616, 6.047, 16.881], [-0.842, 5.121, 16.944], [0.52, 2.772, 16.838], [-2.189, 7.478, 16.834], [-3.276, 3.712, 16.94], [-1.376, 3.248, 18.994], [2.402, 2.315, 18.919], [-0.309, 6.994, 18.987], [-0.03, 0.913, 18.936], [-2.734, 5.592, 18.985], [1.051, 4.649, 18.994], [2.941, 4.186, 21.11], [-4.619, 6.052, 21.141], [-0.841, 5.121, 21.147], [0.528, 2.771, 21.014], [-2.196, 7.446, 21.026], [-3.286, 3.737, 21.055]]}}], "notes_on_the_results": {"notes": ["at electron barriers under 0.37 eV the Fermi level is inside r²SCAN's own conduction band, whose electrons may hold the barrier up", "the search could add or remove atoms at the chemical potentials given, as if from a reservoir, and the interface energy includes what that gained; had the two crystals been their only source, with pure elements left over, the same cells would give 1.40 J/m², or less if those elements reacted in turn"]}, "run_times": ["structure search with the learned potential PET-MAD, 2 runs (79 to 130 atoms): 323 to 418 s each on 16 vCPUs (Intel Xeon).", "r²SCAN relaxation in our DFT code, 2 runs (79 to 130 atoms): 130 to 134 s each on 16 vCPUs (AMD EPYC, Intel Xeon).", "r²SCAN single point in our DFT code (79 atoms): 229 s on 16 vCPUs (AMD EPYC).", "r²SCAN single point in our DFT code (130 atoms): 166 s on 16 vCPUs (AMD EPYC)."]}